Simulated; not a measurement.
{"series": "Guests making the same hops into vacancies of amorphous Ru₅₀Ta₅₀, in which only the guest changes", "guest": "Mg", "host": "amorphous Ru₅₀Ta₅₀", "what": "One Mg atom on a site of Ru or Ta, hopping into a vacancy of that site's element beside it. A real glass needn't diffuse by vacancies, which can close up, above all when it's warm.", "method": "Plane-wave PAW DFT in our DFT code, in neutral cells at the host's own lattice, with a Gaussian smearing of 0.1 eV and no vibrational terms. r²SCAN relaxed the atoms to about 0.025 eV/Å, and ran climbing-image elastic bands to 0.06, at the one k-point (¼, ¼, ¼) and without the program's default test that a top has only one unstable direction. Its energies are single points with a search for lower electronic states, on a shifted 2×2×2 mesh, with a smooth cutoff centred on 510 eV, and are extrapolated to no smearing. PBEsol and RPBE have the same structures, scaled to the host's volume in that functional, with no relaxation or search of their own, so a very low barrier can come out negative. They start from r²SCAN's state, or for a foreign guest from V to Ni afresh, with a moment on it.", "search": "The learned potential PET-MAD-S 1.6 tried 24 random vacancies, each with up to three of its nearest like atoms. 15 stayed open at both ends of a hop with a barrier, and each took its easiest such hop. r²SCAN ran 12 of them for the host's own atom, and these are among those that it confirmed. So they aren't a fair sample of all its sites, and probably favour that atom over a guest. A guest starts from that atom's band. The potential also relaxed three bowed paths for it, and r²SCAN ran the lowest that went another way, if that was about as low. Other neighbours' hops, and the vacancy's way back round the guest, weren't tried.", "definitions": "The substitution energy is that of exchanging a host atom for the guest, with both elements as reservoirs. It and the binding count from any lower state to which the host relaxed once its atom was put back (host_settled_by_eV). A vacancy's formation energy is against its own element too. The binding is positive where the guest makes the vacancy cheaper to form. The barrier is the path's top over its start. The activation over the host's own atom is the guest's barrier, less that atom's on the same hop and less the binding. An element's reference is its crystal, relaxed in each functional: hexagonal close-packed Mg; hexagonal close-packed Ru; body-centred cubic Ta. A rate is (kT/h) exp(−barrier/kT), with that prefactor assumed, for a guest that is already at the start. It ignores the hop back, and so is no rate of diffusion. Neighbours lie within 0.45 Å of the sum of the two covalent radii. Charges and volumes are Bader's, and are null where the program warned of unstable basins at or beside the guest, and for Be, whose charges proved erratic. Moments are Hirshfeld's, and in a host that is otherwise no magnet a small one on the cell alone may be an artefact. atoms_near lists those within 3.6 Å of the guest, by their x, y and z from it in Å. band is at the one k-point, and gives each image's distance of the guest from its start in Å, and its energy in eV. Of the other bands, an unfinished one was usually stopped as too high, so its top is no saddle, and one to no well ends under 0.05 eV below its top. band's_warnings are the program's own codes. estimated_change_at_a_relaxed_volume_eV comes from the pressures and the bulk modulus, and isn't included in any value.", "lab_check": "This missed its check. In 14 cases in glasses of metals alone, changes between guests in the main method's mean activation over the host's own atom were set against those in measured activation energies of diffusion (Hahn et al., 1987; Dörner and Mehrer, 1991; Sharma et al., 1994; Faupel et al., 2003). They were off by a mean of 0.28 eV, or 99% of their measured size, and 3 of the 6 over 0.3 eV had the right sign. No barrier, binding, substitution energy or vacancy's energy was checked by itself.", "known_errors": "Sites differ, and one guest's barriers in one host scatter by a median 60% of their mean. A missed path leaves a barrier too high. Twice as many bowed paths from another seed moved 48 barriers by a mean of 0.000 eV (0.0% of their mean size). Going from the one k-point to the mesh moved 1309 barriers of voids and vacancies by a mean of 0.05 eV (5% of their mean size), and a 3×3×3 mesh then moved 16 voids' barriers by a mean of 0.02 eV (1% of their mean size). VASP's r²SCAN, on the same structures, differed from 23 barriers by a mean of 0.005 eV (0.5% of their mean size). The test of a top's order left 13 voids' barriers unchanged, 12 of them in metallic glasses. Three more, in trial cells of nitrides, gave no comparison, as the repeat found a lower start. No larger cell was tried.", "the_host": {"cells": "3 periodic cells with no surface, chosen from four or five for a low energy and no strong Bragg peak, though so small a cell can be partly ordered or demixed. Learned potentials quenched them from the melt (NEP89, under 1 GPa, at about 9 K/ps; PET-MAD-S 1.6 at about 60 and 70 K/ps). The learned PET-MAD-S 1.6 annealed each briefly and kept whichever of 550 or more local disturbances, swaps of unlike atoms among them, lowered it, and r²SCAN relaxed it to about zero stress. Such a glass can still settle further, and a deposited film can be more porous, less pure or crystalline.", "atoms_in_a_cell": {"Ru": 50, "Ta": 50}, "in_r²SCAN_without_spin": {"density_g_cm3": 14.5, "one_cell's_rough_bulk_modulus_GPa": 250, "states_at_the_Fermi_level_per_eV_and_atom": 0.72, "mean_Bader_charges_e": {"Ru": -1.0, "Ta": 1.0}}}, "over_the_hops": {"on_Ru_sites": {"substitution_energy_eV": {"count": 2, "mean": {"r²SCAN": 1.01, "PBEsol": 1.07, "RPBE": 0.99}, "r²SCAN's_range": [0.96, 1.06], "r²SCAN's_standard_error": 0.05, "methods'_agreement_beyond_0.05_eV": {"on_each_member's_sign": {"agree": 2, "disagree": 0}, "on_each_pair's_order": {"agree": 1, "disagree": 0}}}, "binding_to_the_vacancy_eV": {"count": 1, "mean": {"r²SCAN": 0.01, "PBEsol": 0.08, "RPBE": 0.06}, "methods'_agreement_beyond_0.05_eV": {"on_each_member's_sign": {"agree": 0, "disagree": 0, "too_close_to_tell": 1}}}, "barrier_eV": {"count": 1, "mean": {"r²SCAN": 0.52, "PBEsol": 0.48, "RPBE": 0.47}, "methods'_agreement_beyond_0.05_eV": {"on_each_member's_sign": {"agree": 1, "disagree": 0}}}, "activation_over_the_host's_own_atom_eV": {"count": 1, "mean": {"r²SCAN": -0.68, "PBEsol": -0.68, "RPBE": -0.62}, "methods'_agreement_beyond_0.05_eV": {"on_each_member's_sign": {"agree": 1, "disagree": 0}}}}, "on_Ta_sites": {"substitution_energy_eV": {"count": 2, "mean": {"r²SCAN": 0.77, "PBEsol": 0.82, "RPBE": 0.72}, "r²SCAN's_range": [0.63, 0.91], "r²SCAN's_standard_error": 0.14, "methods'_agreement_beyond_0.05_eV": {"on_each_member's_sign": {"agree": 2, "disagree": 0}, "on_each_pair's_order": {"agree": 1, "disagree": 0}}}, "binding_to_the_vacancy_eV": {"count": 2, "mean": {"r²SCAN": 0.08, "PBEsol": 0.09, "RPBE": 0.1}, "r²SCAN's_range": [0.07, 0.09], "r²SCAN's_standard_error": 0.01, "methods'_agreement_beyond_0.05_eV": {"on_each_member's_sign": {"agree": 2, "disagree": 0}, "on_each_pair's_order": {"agree": 0, "disagree": 0, "too_close_to_tell": 1}}}, "barrier_eV": {"count": 2, "mean": {"r²SCAN": 0.21, "PBEsol": 0.12, "RPBE": 0.21}, "r²SCAN's_range": [0.07, 0.34], "r²SCAN's_standard_error": 0.14, "methods'_agreement_beyond_0.05_eV": {"on_each_member's_sign": {"agree": 1, "disagree": 0, "too_close_to_tell": 1}, "on_each_pair's_order": {"agree": 1, "disagree": 0}}}, "activation_over_the_host's_own_atom_eV": {"count": 2, "mean": {"r²SCAN": -0.71, "PBEsol": -0.7, "RPBE": -0.66}, "r²SCAN's_range": [-0.9, -0.51], "r²SCAN's_standard_error": 0.2, "methods'_agreement_beyond_0.05_eV": {"on_each_member's_sign": {"agree": 2, "disagree": 0}, "on_each_pair's_order": {"agree": 1, "disagree": 0}}}}}, "hops": [{"hop": 1, "cell": 1, "between_sites_of": "Ru", "no_barrier": "From both sites the guest relaxed to within 1 Å of one place, so it makes no hop between them.", "no_binding": "The guest's places with and without the vacancy are 2.8 Å apart, so the difference between two sites would count as binding.", "doubts": ["At the start, the guest lies over 1 Å from its place in the hop of the host's own atom."], "substitution_energy_eV": {"r²SCAN": 1.06, "PBEsol": 1.13, "RPBE": 1.06}, "barrier_of_the_host's_own_atom_eV": {"r²SCAN": 0.21, "PBEsol": 0.24, "RPBE": 0.19}, "vacancy's_formation_energy_with_no_guest_eV": {"r²SCAN": 2.15, "PBEsol": 2.3, "RPBE": 2.03}, "in_r²SCAN": {"with_no_vacancy": {"distance_from_the_site_Å": 0.1, "neighbours": {"Ru": {"count": 6, "shortest_Å": 2.54, "mean_Å": 2.76}, "Ta": {"count": 6, "shortest_Å": 2.7, "mean_Å": 2.85}}, "charge_e": 1.55, "volume_Å³": 4.8, "moment_μB": 0.0}, "at_the_start": {"neighbours": {"Ru": {"count": 6, "shortest_Å": 2.57, "mean_Å": 2.85}, "Ta": {"count": 6, "shortest_Å": 2.74, "mean_Å": 3.01}}, "charge_e": 1.53, "volume_Å³": 5.3, "moment_μB": 0.0, "atoms_near": "Ru -0.07 2.09 1.50; Ta -1.17 -1.22 -2.15; Ru 1.91 1.92 -0.48; Ru 0.02 -2.74 0.17; Ta -0.87 -0.84 2.48; Ta 1.22 0.49 -2.44; Ru -2.24 1.52 -0.94; Ta 2.03 0.52 2.00; Ru -2.70 -1.15 -0.16; Ru -2.70 0.86 1.57; Ta -0.36 3.06 -1.57; Ta 1.85 -2.42 -1.65"}}}, {"hop": 2, "cell": 1, "between_sites_of": "Ta", "barrier_eV": {"r²SCAN": 0.07, "PBEsol": 0.01, "RPBE": 0.09}, "end_over_start_eV": {"r²SCAN": -0.62, "PBEsol": -0.59, "RPBE": -0.56}, "substitution_energy_eV": {"r²SCAN": 0.63, "PBEsol": 0.72, "RPBE": 0.61}, "binding_to_the_vacancy_eV": {"r²SCAN": 0.09, "PBEsol": 0.12, "RPBE": 0.12}, "activation_over_the_host's_own_atom_eV": {"r²SCAN": -0.51, "PBEsol": -0.57, "RPBE": -0.51}, "barrier_of_the_host's_own_atom_eV": {"r²SCAN": 0.49, "PBEsol": 0.47, "RPBE": 0.48}, "vacancy's_formation_energy_with_no_guest_eV": {"r²SCAN": 2.5, "PBEsol": 2.61, "RPBE": 2.3}, "log10_of_the_hop's_rate_per_s": {"100 °C": {"r²SCAN": 11.9, "PBEsol": 12.7, "RPBE": 11.7, "spread": 1.0}, "400 °C": {"r²SCAN": 12.6, "PBEsol": 13.1, "RPBE": 12.5, "spread": 0.6}}, "in_r²SCAN": {"with_no_vacancy": {"distance_from_the_site_Å": 0.1, "neighbours": {"Ru": {"count": 6, "shortest_Å": 2.72, "mean_Å": 2.87}, "Ta": {"count": 7, "shortest_Å": 2.7, "mean_Å": 3.04}}, "charge_e": 1.56, "volume_Å³": 5.3, "moment_μB": 0.0}, "at_the_start": {"neighbours": {"Ru": {"count": 7, "shortest_Å": 2.74, "mean_Å": 2.93}, "Ta": {"count": 6, "shortest_Å": 2.7, "mean_Å": 3.02}}, "charge_e": 1.56, "volume_Å³": 5.5, "moment_μB": 0.0}, "at_the_top": {"neighbours": {"Ru": {"count": 5, "shortest_Å": 2.58, "mean_Å": 2.67}, "Ta": {"count": 5, "shortest_Å": 2.85, "mean_Å": 3.2}}, "charge_e": 1.55, "volume_Å³": 5.9, "moment_μB": 0.0, "atoms_near": "Ru -0.79 -1.61 1.85; Ru 2.31 -0.27 -1.25; Ru 1.23 2.17 -0.88; Ru -0.03 1.99 1.91; Ru 0.27 -2.52 -1.09; Ta -2.52 0.75 1.11; Ta 0.29 -0.54 -2.91; Ta -0.96 3.16 -0.21; Ta -2.17 -2.62 -0.05; Ta 2.42 -2.41 0.45; Ru 3.27 1.13 0.89"}, "moving_most_across_the_top": "the guest", "at_the_end": {"neighbours": {"Ru": {"count": 7, "shortest_Å": 2.59, "mean_Å": 2.87}, "Ta": {"count": 4, "shortest_Å": 2.98, "mean_Å": 3.09}}, "charge_e": 1.57, "volume_Å³": 5.7, "moment_μB": 0.0}, "jump_Å": 2.72, "neighbours_left_behind": 8, "other_atoms_that_moved_over_1_Å": [], "band": [[0.0, 0.0], [0.1, 0.0], [0.3, -0.04], [0.8, 0.01], [1.3, 0.06], [1.7, -0.01], [2.1, -0.23], [2.5, -0.5], [2.7, -0.61]], "band's_warnings": ["neb_end_point"], "moved_with_spin": false, "rise_in_the_cell's_pressure_from_start_to_top_GPa": -0.17, "estimated_change_at_a_relaxed_volume_eV": {"barrier": -0.01}}}, {"hop": 3, "cell": 2, "between_sites_of": "Ru", "barrier_eV": {"r²SCAN": 0.52, "PBEsol": 0.48, "RPBE": 0.47}, "substitution_energy_eV": {"r²SCAN": 0.96, "PBEsol": 1.0, "RPBE": 0.93}, "binding_to_the_vacancy_eV": {"r²SCAN": 0.01, "PBEsol": 0.08, "RPBE": 0.06}, "activation_over_the_host's_own_atom_eV": {"r²SCAN": -0.68, "PBEsol": -0.68, "RPBE": -0.62}, "barrier_of_the_host's_own_atom_eV": {"r²SCAN": 1.19, "PBEsol": 1.08, "RPBE": 1.04}, "vacancy's_formation_energy_with_no_guest_eV": {"r²SCAN": 2.29, "PBEsol": 2.21, "RPBE": 2.06}, "log10_of_the_hop's_rate_per_s": {"100 °C": {"r²SCAN": 5.8, "PBEsol": 6.4, "RPBE": 6.5, "spread": 0.7}, "400 °C": {"r²SCAN": 9.2, "PBEsol": 9.6, "RPBE": 9.6, "spread": 0.4}}, "in_r²SCAN": {"with_no_vacancy": {"distance_from_the_site_Å": 0.1, "neighbours": {"Ru": {"count": 5, "shortest_Å": 2.6, "mean_Å": 2.72}, "Ta": {"count": 7, "shortest_Å": 2.83, "mean_Å": 2.95}}, "charge_e": 1.55, "volume_Å³": 5.0, "moment_μB": 0.0}, "at_the_start": {"neighbours": {"Ru": {"count": 4, "shortest_Å": 2.7, "mean_Å": 2.75}, "Ta": {"count": 7, "shortest_Å": 2.83, "mean_Å": 2.97}}, "charge_e": 1.53, "volume_Å³": 5.5, "moment_μB": 0.0, "atoms_near": "Ru -0.98 -0.92 -2.34; Ru -0.19 0.20 2.70; Ru 1.65 -1.65 1.43; Ta 2.37 1.23 0.95; Ru -2.00 1.50 -1.34; Ta 0.39 -2.70 -0.84; Ta 0.03 2.88 -0.25; Ta -2.75 -0.91 -0.39; Ta 0.72 1.24 -2.69; Ta -2.24 1.71 1.24; Ta -1.03 -2.43 1.73"}, "at_the_top": {"neighbours": {"Ru": {"count": 4, "shortest_Å": 2.58, "mean_Å": 2.86}, "Ta": {"count": 5, "shortest_Å": 2.74, "mean_Å": 2.97}}, "charge_e": 1.54, "volume_Å³": 5.9, "moment_μB": 0.0}, "moving_most_across_the_top": "the guest", "jump_Å": 2.66, "neighbours_left_behind": 6, "other_atoms_that_moved_over_1_Å": [], "band": [[0.0, 0.0], [0.1, 0.05], [0.2, 0.1], [0.5, 0.22], [1.3, 0.48], [2.1, 0.15], [2.5, -0.03], [2.5, 0.0], [2.6, 0.17], [2.6, 0.23], [2.7, 0.2]], "band's_warnings": ["neb_end_point"], "moved_with_spin": false, "rise_in_the_cell's_pressure_from_start_to_top_GPa": 0.12, "estimated_change_at_a_relaxed_volume_eV": {"barrier": 0.0}}}, {"hop": 4, "cell": 3, "between_sites_of": "Ta", "barrier_eV": {"r²SCAN": 0.34, "PBEsol": 0.24, "RPBE": 0.34}, "end_over_start_eV": {"r²SCAN": -0.51, "PBEsol": -0.66, "RPBE": -0.46}, "substitution_energy_eV": {"r²SCAN": 0.91, "PBEsol": 0.93, "RPBE": 0.84}, "binding_to_the_vacancy_eV": {"r²SCAN": 0.07, "PBEsol": 0.05, "RPBE": 0.08}, "activation_over_the_host's_own_atom_eV": {"r²SCAN": -0.9, "PBEsol": -0.83, "RPBE": -0.81}, "barrier_of_the_host's_own_atom_eV": {"r²SCAN": 1.18, "PBEsol": 1.02, "RPBE": 1.07}, "vacancy's_formation_energy_with_no_guest_eV": {"r²SCAN": 3.33, "PBEsol": 3.53, "RPBE": 3.11}, "log10_of_the_hop's_rate_per_s": {"100 °C": {"r²SCAN": 8.3, "PBEsol": 9.7, "RPBE": 8.3, "spread": 1.4}, "400 °C": {"r²SCAN": 10.6, "PBEsol": 11.4, "RPBE": 10.6, "spread": 0.8}}, "in_r²SCAN": {"with_no_vacancy": {"distance_from_the_site_Å": 0.1, "neighbours": {"Ru": {"count": 9, "shortest_Å": 2.69, "mean_Å": 2.91}, "Ta": {"count": 6, "shortest_Å": 2.84, "mean_Å": 3.18}}, "charge_e": 1.59, "volume_Å³": 5.3, "moment_μB": 0.0}, "at_the_start": {"neighbours": {"Ru": {"count": 9, "shortest_Å": 2.7, "mean_Å": 2.92}, "Ta": {"count": 5, "shortest_Å": 2.82, "mean_Å": 3.19}}, "charge_e": 1.58, "volume_Å³": 5.5, "moment_μB": 0.0}, "at_the_top": {"neighbours": {"Ru": {"count": 6, "shortest_Å": 2.52, "mean_Å": 2.69}, "Ta": {"count": 4, "shortest_Å": 3.21, "mean_Å": 3.38}}, "charge_e": 1.55, "volume_Å³": 6.0, "moment_μB": 0.0}, "moving_most_across_the_top": "the guest", "at_the_end": {"neighbours": {"Ru": {"count": 8, "shortest_Å": 2.66, "mean_Å": 2.88}, "Ta": {"count": 5, "shortest_Å": 2.99, "mean_Å": 3.15}}, "charge_e": 1.58, "volume_Å³": 5.6, "moment_μB": 0.0}, "jump_Å": 3.11, "neighbours_left_behind": 9, "other_atoms_that_moved_over_1_Å": [], "band": [[0.0, 0.0], [0.2, 0.04], [0.5, 0.15], [0.9, 0.27], [1.6, 0.41], [2.2, 0.15], [2.8, -0.24], [3.1, -0.43]], "moved_with_spin": false, "rise_in_the_cell's_pressure_from_start_to_top_GPa": -0.49, "estimated_change_at_a_relaxed_volume_eV": {"barrier": -0.01}}}], "run_times": ["r²SCAN relaxations and elastic bands in our DFT code, for a hop into a vacancy, 4 runs (99 atoms): 35 to 49 s each on one H200.", "searches for lower electronic states, and single points in r²SCAN, PBEsol and RPBE, in our DFT code, 7 runs (99 to 100 atoms): 46 to 170 s each on one H200.", "a search for paths on the learned potential PET-MAD-S 1.6, 4 runs (99 atoms): 277 to 545 s each on 4 vCPUs (AMD EPYC).", "r²SCAN relaxations and elastic bands in our DFT code, for a hop into a vacancy, 4 runs (99 atoms): 424 to 2,853 s each on 16 vCPUs (AMD EPYC, Intel Xeon).", "searches for lower electronic states, and single points in r²SCAN, PBEsol and RPBE, in our DFT code, 4 runs (99 atoms): 66 to 178 s each on one H100.", "r²SCAN relaxations in our DFT code, of a guest on the host's site, 4 runs (100 atoms): 242 to 348 s each on 8 vCPUs (AMD EPYC).", "searches for lower electronic states, and single points in r²SCAN, PBEsol and RPBE, in our DFT code, 4 runs (100 atoms): 1,676 to 4,197 s each on 16 vCPUs (AMD EPYC, AMD EPYC 9755, Intel Xeon, Intel Xeon 6975P-C).", "r²SCAN relaxation of an element's crystal in our DFT code, 3 runs (1 to 2 atoms): 7 to 12 s each on 8 vCPUs (AMD EPYC).", "PBEsol relaxation of an element's crystal in our DFT code, 3 runs (1 to 2 atoms): 6 to 9 s each on 8 vCPUs (AMD EPYC).", "RPBE relaxation of an element's crystal in our DFT code, 3 runs (1 to 2 atoms): 7 to 9 s each on 8 vCPUs (AMD EPYC)."]}